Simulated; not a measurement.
{"formula": "K5Bi2F12", "space_group": "C2/m", "property": "Bader charges", "method": {"name": "r²SCAN, with Bader's analysis of the density", "program": "our DFT code", "known_error": "In our tests on over 100 crystals, our DFT code's and VASP's mean charges of an element differed by 0.01 e in the median, and by about 0.3 e at most, in perchlorates, where our DFT code's match a calculation with all the electrons."}, "notes": ["A Bader charge is not an oxidation state: in a salt it's usually smaller, and in an alloy it also counts how the atoms share the space.", "Our own script averages the atoms' charges, and gives any maximum of the density on a bond between two like atoms of a non-metal or metalloid to those atoms.", "Electrons between the atoms, as in an electride, count as an atom's unless the density has a maximum there.", "The values leave out spin–orbit coupling.", "The remaining notes are on the crystal's structure and ground state.", "Without a U, r²SCAN can turn an insulating oxide or halide with moments into a metal.", "r²SCAN can give a metal moments that are too large, or that the real one lacks, and can choose the wrong order."], "caution": "The crystal's structure or ground state is in some doubt; see the notes after the results.", "structure": {"cell": {"a": 13.117, "b": 8.11, "c": 6.528, "beta": 100.15}, "sites": [["K", "2a", 0, 0, 0], ["K", "4i", 0.2417, 0, 0.4773], ["K", "4i", 0.3587, 0, 0.979], ["Bi", "4h", 0, 0.2515, 0.5], ["F", "4i", 0.073, 0, 0.6494], ["F", "4i", 0.4636, 0, 0.6682], ["F", "8j", 0.1036, 0.2017, 0.2663], ["F", "8j", 0.1485, 0.3063, 0.7137]], "relaxed_in": "r²SCAN", "starting_structure": "a calculated one from the Alexandria database"}, "values": {"mean_charges_e": {"K": 0.9, "Bi": 2.38, "F": -0.77}, "mean_basin_volumes_Å3": {"K": 20.2, "Bi": 14.7, "F": 16.2}}, "ground_state": {"method": "r²SCAN", "program": "our DFT code", "energy_above_hull_meV_per_atom": 74, "magnetic_order": "ferromagnetic", "kind_of_order_is_decided_in_this_method": false}, "notes_on_the_results": {"notes": ["The basins leave out 5% of the cell, where the density is under 0.001 electrons per bohr³.", "The remaining notes are on the crystal's structure and ground state.", "The magnetic order is undecided, since no order with opposed spins was tried.", "By the formula's charges, its Bi has a partly filled s shell, so in the real crystal those ions may split into two valences, and have no moments. In our tests the lowest forms of BaBiO₃, SrBiO₃ and BiO₂ had two Bi sites and no moments."]}, "run_times": {"this_property": ["Our DFT code, r²SCAN single point with Bader charges (19 atoms, 288 k-points, spin-polarised): 2.4 min on 16 vCPUs (Intel Xeon)."]}}